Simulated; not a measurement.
{"formula": "NiPdAs", "space_group": "Pnma", "property": "electric field gradients and quadrupole couplings", "method": {"name": "r²SCAN", "program": "our DFT code", "known_error": "In our tests on 74 crystals, 83 quadrupole couplings of various elements lay typically 10% from the measured ones, and within 25% four times in five, though small ones can be far off."}, "notes": ["The gradients are for atoms at rest. Vzz is the tensor's principal value of largest size. A coupling is the size of eQVzz/h, for the isotope's tabulated quadrupole moment Q (Stone, IAEA, INDC(NDS)-0833, 2021).", "The gradient at Ni is less sure than the known error says. In our repeats of gradients over 0.3 × 10²¹ V/m² that passed our other checks, our DFT code's and VASP's sizes differed by over a quarter at 17 of 48 sites of Ni and 12 of 44 of Ir, against 4% of all others."], "caution": "Some of these results are doubtful; see the notes after them.", "values": {"sites": {"Ni": {"Vzz_1e21_V_per_m2": -2.49, "asymmetry": 0.09, "isotope": "61Ni", "quadrupole_coupling_size_MHz": 9.76, "highest_NQR_line_MHz": 4.89}, "Pd": {"Vzz_1e21_V_per_m2": null}, "As": {"Vzz_1e21_V_per_m2": -6.81, "asymmetry": 0.79, "Vzz_axis": "at 51° to its shortest bond (to Ni)", "isotope": "75As", "quadrupole_coupling_size_MHz": 51.2, "highest_NQR_line_MHz": 28.2}}}, "structure": {"cell": {"a": 8.106, "b": 3.537, "c": 5.899}, "sites": [["Ni", "4c", 0.1128, 0.25, 0.0148], ["Pd", "4c", 0.4157, 0.25, 0.8528], ["As", "4c", 0.3426, 0.25, 0.2673]], "relaxed_in": "r²SCAN", "starting_structure": "a guess, made by putting other elements into another crystal's structure, and relaxing or resizing it with learned potentials"}, "ground_state": {"method": "r²SCAN", "program": "our DFT code", "energy_above_hull_meV_per_atom": 0, "magnetic_order": "none"}, "notes_on_the_results": {"notes": ["In 10²¹ V/m², Vzz comes out as −3.14 (asymmetry 0.91) at Pd. That isn't given as a value, since it's what is left of large parts that cancel, on which our codes have disagreed.", "By Löwdin's projections, As's p orbital along the axis of Vzz holds 1.27 electrons, and the two across it 1.19 each on average. These counts move charge from anions to cations, so they compare only between sites with like neighbours, and to about 0.03 electron. In our tests an imbalance of under 0.2 electron followed the gradient poorly.", "At Ni, a coarser mesh of k-points may change the gradient by up to a quarter, or by 0.04 × 10²¹ V/m² where it is small.", "Where the asymmetry is near 1, Vzz's sign and axis say little."]}, "run_times": {"this_property": ["Our DFT code, r²SCAN single point with electric field gradients (12 atoms, 1,080 k-points): 49 s on 16 vCPUs (Intel Xeon).", "Our DFT code, r²SCAN single point with electric field gradients (12 atoms, 528 k-points): 82 s on 4 vCPUs (Intel Xeon).", "Our DFT code, r²SCAN single point (12 atoms, 528 k-points): 87 s on 4 vCPUs (Intel Xeon).", "Together these used 24 vCPU-minutes."]}}